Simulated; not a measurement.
{"formula": "Ti2CoRhBi2", "space_group": "Pm", "property": "relaxed structure and formation energy", "method": {"name": "r²SCAN", "program": "dft", "known_error": "On compounds other than oxides and halides in our tests, it missed measured formation enthalpies by 0.06 eV per atom and volumes by 1.6% on average. Its competing phases and elements may have used any of our builds. Put on one zero, their energies agreed within 0.13 meV per atom in nine of ten, but about one magnetic run in fifty ended in another state."}, "notes": ["A learned potential took the relaxation's first steps, and DFT finished it. No distortion of lower symmetry was looked for, except any that an order of spins or orbitals brings, so the crystal may be unstable against one.", "The values with spin–orbit coupling rest on a further run, with no atom moved. All the others leave it out. In our tests on four compounds of Pb, formation energies lay 0.12 eV per atom below measured enthalpies on average without the coupling, and 0.03 below with it.", "The hull is built from a list of measured and predicted phases of these elements, in the same method. Most of those were relaxed by a learned potential and then loosely by DFT, which in a few left the potential's cell as it was.", "In our tests the cohesive energies of 22 transition metals missed by 0.4 eV per atom on average, and a compound carries its elements' errors in proportion.", "Without spin–orbit coupling, which lowers free atoms of Tl, Pb, Bi and Po, the cohesive energy is too high.", "A label such as Ti1 counts that element's sites, in the structure's order.", "Our list of phases has no other structure of this formula, so none was compared.", "r²SCAN puts the magnetic metals Cr, Fe and Co too low in energy beside many of their compounds, so one that has been made can seem unstable, most of all where that element is among its competing phases. In our tests, the formation energies of CoSb, Co₂P, Zr₂Co, HfCo₂, FeGe, FeSi and Cr₃Si lay about 0.1 to 0.2 eV per atom above measured ones, but those of Pt's alloys with Cr or Fe (CrPt₃, FePt, FePt₃ and Fe₃Pt) lay about as far below."], "caution": "Some of these results are doubtful; see the notes after them.", "values": {"formation_energy_eV_per_atom": -0.428, "energy_above_hull_meV_per_atom": 10, "cohesive_energy_eV_per_atom": 4.44, "band_gap_eV": 0.76, "gap_is_direct": false, "least_direct_gap_eV": 0.84, "density_g_per_cm3": 9.82, "volume_Å3_per_atom": 19.04, "magnetic_order": "none", "formation_energy_with_spin_orbit_eV_per_atom": -0.379, "band_gap_with_spin_orbit_eV": 0.72, "least_direct_gap_with_spin_orbit_eV": 0.79, "dimensions_of_bonding": 3, "is_polar": true, "nearest_neighbours_Å": {"Ti–Co": 2.55, "Co–Bi": 2.59, "Ti–Rh": 2.64}, "neighbours": {"Ti1, Ti4 and Ti6": "2 Co at 2.55 to 2.66 Å, 2 Rh at 2.65 to 2.68 Å and 6 Bi at 2.96 to 3.18 Å", "Ti2": "3 Rh (2 at 2.65 and 1 at 2.67 Å), 1 Co at 2.66 Å and 6 Bi (1 at 3.01, 2 at 3.04 and 3 at 3.14 Å)", "Ti3 and Ti8": "3 Co at 2.62 to 2.67 Å, 1 Rh at 2.72 to 2.75 Å and 6 Bi at 2.98 to 3.04 Å", "Ti5": "3 Co (1 at 2.55 and 2 at 2.63 Å), 1 Rh at 2.67 Å and 6 Bi at 2.97 to 3.09 Å", "Ti7": "4 Rh (1 at 2.64, 2 at 2.65 and 1 at 2.67 Å) and 6 Bi at 3.11 to 3.15 Å", "Co1, Co2, Co3 and Co4": "4 Bi at 2.59 to 2.62 Å and 4 Ti at 2.55 to 2.67 Å", "Rh1, Rh2, Rh3 and Rh4": "4 Ti at 2.64 to 2.75 Å and 4 Bi at 2.69 to 2.70 Å", "Bi1": "4 Co (1 at 2.59 and 3 at 2.62 Å) and 6 Ti at 3.01 Å", "Bi2, Bi5 and Bi8": "2 Co at 2.60 Å, 2 Rh at 2.69 to 2.70 Å and 6 Ti at 2.96 to 3.18 Å", "Bi3, Bi4 and Bi6": "1 Co at 2.59 Å, 3 Rh at 2.69 to 2.70 Å and 6 Ti at 3.01 to 3.15 Å", "Bi7": "3 Co at 2.62 Å, 1 Rh at 2.69 Å and 6 Ti at 2.98 to 3.09 Å"}, "lowest_mixture_of_other_formulas": [{"formula": "TiRhBi", "space_group": "F-43m", "share_of_atoms": 0.5, "formation_energy_eV_per_atom": -0.603, "structure_is_from": "OQMD"}, {"formula": "TiCo", "space_group": "Pm-3m", "share_of_atoms": 0.333, "formation_energy_eV_per_atom": -0.408, "structure_is_from": "the Materials Project"}, {"formula": "Bi", "share_of_atoms": 0.167}], "energy_above_that_mixture_meV_per_atom": 10}, "structure": {"cell": {"a": 7.491, "b": 4.314, "c": 14.355, "beta": 99.86}, "sites": [["Ti", "1a", 0, 0, 0], ["Ti", "1a", 0.2445, 0, 0.7494], ["Ti", "1a", 0.4931, 0, 0.4921], ["Ti", "1a", 0.7522, 0, 0.2503], ["Ti", "1b", 0.245, 0.5, 0.2503], ["Ti", "1b", 0.493, 0.5, 0.9996], ["Ti", "1b", 0.7464, 0.5, 0.7482], ["Ti", "1b", 0.9956, 0.5, 0.4913], ["Co", "1a", 0.0605, 0, 0.1883], ["Co", "1a", 0.3059, 0, 0.9374], ["Co", "1a", 0.81, 0, 0.4307], ["Co", "1b", 0.306, 0.5, 0.4305], ["Rh", "1a", 0.5578, 0, 0.6844], ["Rh", "1b", 0.0579, 0.5, 0.6856], ["Rh", "1b", 0.5604, 0.5, 0.1867], ["Rh", "1b", 0.8104, 0.5, 0.9371], ["Bi", "1a", 0.1223, 0, 0.3717], ["Bi", "1a", 0.3617, 0, 0.1216], ["Bi", "1a", 0.6105, 0, 0.8753], ["Bi", "1a", 0.868, 0, 0.6137], ["Bi", "1b", 0.131, 0.5, 0.8765], ["Bi", "1b", 0.367, 0.5, 0.6139], ["Bi", "1b", 0.6229, 0.5, 0.3768], ["Bi", "1b", 0.8832, 0.5, 0.1278]], "relaxed_in": "r²SCAN", "before_relaxation": {"source": "a calculated one from the Open Quantum Materials Database", "space_group": "Pm", "cell": {"a": 7.538, "b": 4.34, "c": 14.444, "beta": 99.85}, "sites": [["Ti", "1a", 0, 0, 0], ["Ti", "1a", 0.245, 0, 0.7498], ["Ti", "1a", 0.4927, 0, 0.4923], ["Ti", "1a", 0.7515, 0, 0.2505], ["Ti", "1b", 0.2444, 0.5, 0.2504], ["Ti", "1b", 0.4931, 0.5, 0.9997], ["Ti", "1b", 0.7469, 0.5, 0.7484], ["Ti", "1b", 0.9953, 0.5, 0.4914], ["Co", "1a", 0.0599, 0, 0.1885], ["Co", "1a", 0.3062, 0, 0.9373], ["Co", "1a", 0.8095, 0, 0.4307], ["Co", "1b", 0.3053, 0.5, 0.4306], ["Rh", "1a", 0.5583, 0, 0.6847], ["Rh", "1b", 0.0583, 0.5, 0.6859], ["Rh", "1b", 0.5598, 0.5, 0.1868], ["Rh", "1b", 0.8108, 0.5, 0.9372], ["Bi", "1a", 0.1218, 0, 0.3719], ["Bi", "1a", 0.3611, 0, 0.1215], ["Bi", "1a", 0.6109, 0, 0.8754], ["Bi", "1a", 0.8684, 0, 0.6137], ["Bi", "1b", 0.1314, 0.5, 0.8767], ["Bi", "1b", 0.3671, 0.5, 0.614], ["Bi", "1b", 0.6222, 0.5, 0.377], ["Bi", "1b", 0.8827, 0.5, 0.1279]]}}, "notes_on_the_results": {"notes": ["The formation energy is relative to ω-Ti (lower in r²SCAN than its usual form), ferromagnetic fcc Co (lower in r²SCAN than its usual form), fcc Rh and rhombohedral Bi.", "No moments survive from a start with parallel spins.", "The band gap is indirect, from Γ to the zone-boundary point k = (0.5, 0.5, −0.5). The least direct gap lies at Γ. Here k is in the reciprocal axes of the conventional cell.", "Spin–orbit coupling changes the gap by at most a third, and on average narrows the direct gaps by under a third of the least one, so the bands are taken not to be inverted by it. Its band edges weren't searched for again with spin–orbit coupling, so its gap with that may be too wide.", "Spin–orbit coupling narrows the gap in r²SCAN little, if at all. In our tests on such compounds of Pb, Bi or Po, that gap was typically 20 to 30% narrower than HSE06's, which may itself be too wide."]}, "run_times": {"relaxation_and_ground_state": ["The learned potential PET-OMat, first guess at the structure, which DFT may not use (24 atoms): 9 s on 4 vCPUs (AMD EPYC).", "r²SCAN single point, 3 runs (24 atoms): from 29 s (100 k-points) to 42 s (24 k-points, spin-polarised) on 16 vCPUs (AMD EPYC), summing to 1.7 min.", "r²SCAN single point (24 atoms, 30 k-points): 63 s on 4 vCPUs (Intel Xeon).", "r²SCAN relaxation (24 atoms, 40 k-points, 4 steps): 30 s on 16 vCPUs (AMD EPYC).", "r²SCAN single point with band energies, 3 runs (24 atoms, 60 k-points): from 27 s (bands at 11 k-points) to 75 s (bands at 113 k-points) on 16 vCPUs (AMD EPYC), summing to 2.2 min.", "r²SCAN+SOC single point with band energies (24 atoms, 30 k-points, bands at 11 k-points): 61 s on 16 vCPUs (AMD EPYC).", "Together these used 91 vCPU-minutes."]}}